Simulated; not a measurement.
{"material": "Au(001) on B-ended TiB₂(0001) (aluminium diboride structure)", "family": "metal films on borides", "design": {"metal": "Au(001)", "substrate": "TiB2(0001):B"}, "interface": "Au(001) on B-ended TiB₂(0001) (aluminium diboride structure)", "metal_structure": "fcc", "model": "A clean film on a clean face, at 0 K. It is strained to a common cell with at least six of its atoms to a layer, and never to a smaller one or a multiple of that, even where the two lattices match, so it usually meets the face at many different sites. The work of adhesion is the work to part them, or twice the metal's surface energy if that is less. The contact angle follows from it by the Young–Dupré equation.", "method": "r²SCAN+rVV10 with PAW at 450 eV, in the DFT code. The learned potential PET-MAD searched for the face's reconstruction and the film's placing, and DFT relaxed the lowest that it found, with the ceramic's lower half held and the film's outer layers rigid. There is no dipole correction. Each material's crystal and surface energy, and an insulator's band edges, were calculated once beforehand, and aren't among this design's timed runs.", "check_against_measurements": {"summary": "The work of adhesion was compared with published wetting, mostly read at second hand (Samsonov 1973, Passerone 2006 and 2007, and others). Nearly all is of liquid drops, whose works were divided by 0.78, the median ratio of the liquids' measured tensions to the calculated surface energies. On 18 pairs, changes were 1.21 J/m² off, against 1.36 for predicting none. All 18 were calculated to wet fully, though 13 were measured at over 90°, perhaps on oxidised faces. Each value is then twice the metal's surface energy, whatever the substrate. With one disputed pair, Cu on TiB₂, the method is no better than predicting no change. The height is unchecked. Those pairs are all on TiB₂, ZrB₂ and HfB₂, so the other borides are unchecked, as are films of Sb, Bi and compounds.", "properties": {"work of adhesion": {"bar": "missed, with an error in a change of 1.21 J/m² where at most 0.45 was allowed, and 55% of signs right where 80% were needed", "least_change_taken_as_resolved": "1.3 J/m²"}}}, "work_of_adhesion_J_per_m2": 2.79, "work_to_part_J_per_m2": 2.99, "work_to_part_before_sides_relax_J_per_m2": 3.09, "work_to_part_by_PET_MAD_J_per_m2": 2.01, "given_back_as_sides_relax_J_per_m2": {"film": 0.05, "ceramic": 0.05}, "contact_angle_degrees": 0, "metal_surface_energy_J_per_m2": 1.39, "ceramic_surface_energy_mean_of_both_faces_J_per_m2": 4.68, "first_layer_above_highest_ceramic_atom_angstrom": 2.06, "first_layer_to_nearest_ceramic_atom": {"Au–Ti": {"least_angstrom": 3.61, "mean_angstrom": 3.83, "film_atoms": 11, "film_atoms_near_the_least": 8, "near_means_within_angstrom": 0.35}, "Au–B": {"least_angstrom": 2.21, "mean_angstrom": 2.26, "film_atoms": 11, "film_atoms_near_the_least": 11, "near_means_within_angstrom": 0.35}}, "in_the_top_angstrom_of_a_cell_of_the_bare_face": "2 B", "area_angstrom2": 94.9, "film_principal_strains": [0.0425, -0.0151], "angle_as_laid_between_film_shortest_in_plane_bond_and_face_shortest_repeat_degrees": 13.9, "k_mesh": [3, 3, 1], "structure_relaxed_by_PET_MAD": {"cell_angstrom": [[-9.068, 0.0, 0.0], [3.023, -10.47, 0.0], [0.0, 0.0, 27.26]], "elements": ["Ti", "Ti", "Ti", "Ti", "Ti", "Ti", "Ti", "Ti", "Ti", "Ti", "Ti", "Ti", "B", "B", "B", "B", "B", "B", "B", "B", "B", "B", "B", "B", "B", "B", "B", "B", "B", "B", "B", "B", "B", "B", "B", "B", "Ti", "Ti", "Ti", "Ti", "Ti", "Ti", "Ti", "Ti", "Ti", "Ti", "Ti", "Ti", "B", "B", "B", "B", "B", "B", "B", "B", "B", "B", "B", "B", "B", "B", "B", "B", "B", "B", "B", "B", "B", "B", "B", "B", "Ti", "Ti", "Ti", "Ti", "Ti", "Ti", "Ti", "Ti", "Ti", "Ti", "Ti", "Ti", "B", "B", "B", "B", "B", "B", "B", "B", "B", "B", "B", "B", "B", "B", "B", "B", "B", "B", "B", "B", "B", "B", "B", "B", "Au", "Au", "Au", "Au", "Au", "Au", "Au", "Au", "Au", "Au", "Au", "Au", "Au", "Au", "Au", "Au", "Au", "Au", "Au", "Au", "Au", "Au", "Au", "Au", "Au", "Au", "Au", "Au", "Au", "Au", "Au", "Au", "Au", "Au", "Au", "Au", "Au", "Au", "Au", "Au", "Au", "Au", "Au", "Au"], "positions_angstrom": [[-4.534, -7.853, 5.5], [-6.045, -5.235, 5.5], [-7.556, -2.617, 5.5], [-1.511, -7.853, 5.5], [-3.022, -5.235, 5.5], [-4.534, -2.617, 5.5], [-3.022, -10.47, 5.5], [1.512, -7.853, 5.5], [0.0, -5.235, 5.5], [-1.511, -2.617, 5.5], [0.0, -10.47, 5.5], [-6.045, -10.47, 5.5], [-4.534, -6.108, 7.03], [-6.045, -3.49, 7.03], [-7.556, -0.872, 7.03], [-1.511, -6.108, 7.03], [-3.022, -3.49, 7.03], [-4.534, -0.872, 7.03], [-3.022, -8.725, 7.03], [1.511, -6.108, 7.03], [0.0, -3.49, 7.03], [-1.511, -0.872, 7.03], [0.0, -8.725, 7.03], [-6.045, -8.725, 7.03], [-3.022, -6.98, 7.03], [-4.534, -4.363, 7.03], [-6.045, -1.745, 7.03], [0.0, -6.98, 7.03], [-1.511, -4.363, 7.03], [-3.022, -1.745, 7.03], [-1.511, -9.598, 7.03], [-6.045, -6.98, 7.03], [-7.556, -4.363, 7.03], [0.0, -1.745, 7.03], [1.511, -9.598, 7.03], [-4.534, -9.598, 7.03], [-4.534, -7.853, 8.648], [-6.045, -5.235, 8.648], [-7.556, -2.618, 8.648], [-1.511, -7.853, 8.648], [-3.022, -5.235, 8.648], [-4.534, -2.618, 8.648], [-6.045, 0.0, 8.648], [1.511, -7.853, 8.648], [-0.0, -5.235, 8.648], [-1.511, -2.618, 8.648], [-3.022, 0.0, 8.648], [0.0, 0.0, 8.648], [-4.533, -6.108, 10.263], [-6.05, -3.493, 10.265], [-7.553, -0.871, 10.263], [-1.51, -6.107, 10.259], [-3.026, -3.491, 10.26], [-4.534, -0.875, 10.26], [-3.018, -8.725, 10.258], [1.511, -6.11, 10.264], [0.0, -3.49, 10.26], [-1.508, -0.872, 10.256], [0.004, -8.726, 10.258], [-6.038, -8.726, 10.262], [-3.019, -6.978, 10.264], [-4.538, -4.363, 10.26], [-6.046, -1.746, 10.262], [0.001, -6.981, 10.258], [-1.513, -4.362, 10.257], [-3.025, -1.746, 10.256], [-1.509, -9.598, 10.26], [-6.043, -6.98, 10.261], [-7.559, -4.364, 10.258], [0.003, -1.743, 10.259], [1.517, -9.598, 10.258], [-4.526, -9.596, 10.263], [-4.52, -7.842, 11.894], [-6.053, -5.248, 11.893], [-7.57, -2.609, 11.894], [-1.497, -7.863, 11.892], [-3.031, -5.217, 11.885], [-4.555, -2.628, 11.896], [-6.028, -0.007, 11.894], [1.524, -7.872, 11.884], [-0.009, -5.228, 11.892], [-1.517, -2.608, 11.874], [-3.015, -0.009, 11.875], [0.023, 0.011, 11.895], [-4.531, -6.104, 13.46], [-6.08, -3.512, 13.456], [-7.548, -0.865, 13.457], [-1.507, -6.11, 13.399], [-3.024, -3.477, 13.444], [-4.522, -0.884, 13.443], [-3.001, -8.714, 13.381], [1.496, -6.121, 13.454], [-0.01, -3.494, 13.459], [-1.511, -0.875, 13.376], [0.01, -8.723, 13.436], [-6.032, -8.726, 13.439], [-3.001, -6.968, 13.456], [-4.544, -4.366, 13.436], [-6.051, -1.755, 13.453], [0.002, -6.979, 13.406], [-1.518, -4.365, 13.436], [-3.021, -1.746, 13.377], [-1.499, -9.598, 13.473], [-6.046, -6.988, 13.454], [-7.574, -4.376, 13.38], [-0.011, -1.74, 13.442], [1.513, -9.614, 13.445], [-4.498, -9.578, 13.451], [-5.371, -17.32, 15.573], [-9.334, -9.634, 15.534], [-6.674, -10.97, 15.458], [-7.198, -13.933, 15.531], [-8.167, -16.703, 15.57], [-9.125, -19.438, 15.59], [-9.875, -12.599, 15.471], [-10.778, -15.588, 15.577], [-2.741, -18.426, 15.568], [-12.815, -11.774, 15.582], [-4.379, -14.59, 15.583], [-3.584, -16.515, 17.66], [-4.464, -19.409, 17.615], [-4.78, -9.895, 17.616], [-5.551, -12.721, 17.609], [-6.334, -15.578, 17.686], [-7.196, -18.411, 17.685], [-8.283, -11.746, 17.67], [-9.067, -14.57, 17.616], [-9.952, -17.479, 17.658], [-11.017, -10.797, 17.611], [-11.783, -13.625, 17.621], [-5.398, -17.459, 19.71], [-9.245, -9.845, 19.71], [-6.497, -10.796, 19.71], [-7.321, -13.652, 19.71], [-8.146, -16.508, 19.71], [-8.97, -19.363, 19.71], [-10.069, -12.7, 19.71], [-10.893, -15.556, 19.71], [-2.65, -18.411, 19.71], [-12.817, -11.748, 19.71], [-4.574, -14.604, 19.71], [-3.612, -16.508, 21.76], [-4.436, -19.363, 21.76], [-4.711, -9.845, 21.76], [-5.535, -12.7, 21.76], [-6.36, -15.556, 21.76], [-7.184, -18.411, 21.76], [-8.283, -11.748, 21.76], [-9.107, -14.604, 21.76], [-9.932, -17.459, 21.76], [-11.031, -10.796, 21.76], [-11.855, -13.652, 21.76]]}, "structure_relaxed_by_DFT": {"cell_angstrom": [[-9.068, 0.0, 0.0], [3.023, -10.47, 0.0], [0.0, 0.0, 27.26]], "elements": ["Ti", "Ti", "Ti", "Ti", "Ti", "Ti", "Ti", "Ti", "Ti", "Ti", "Ti", "Ti", "B", "B", "B", "B", "B", "B", "B", "B", "B", "B", "B", "B", "B", "B", "B", "B", "B", "B", "B", "B", "B", "B", "B", "B", "Ti", "Ti", "Ti", "Ti", "Ti", "Ti", "Ti", "Ti", "Ti", "Ti", "Ti", "Ti", "B", "B", "B", "B", "B", "B", "B", "B", "B", "B", "B", "B", "B", "B", "B", "B", "B", "B", "B", "B", "B", "B", "B", "B", "Ti", "Ti", "Ti", "Ti", "Ti", "Ti", "Ti", "Ti", "Ti", "Ti", "Ti", "Ti", "B", "B", "B", "B", "B", "B", "B", "B", "B", "B", "B", "B", "B", "B", "B", "B", "B", "B", "B", "B", "B", "B", "B", "B", "Au", "Au", "Au", "Au", "Au", "Au", "Au", "Au", "Au", "Au", "Au", "Au", "Au", "Au", "Au", "Au", "Au", "Au", "Au", "Au", "Au", "Au", "Au", "Au", "Au", "Au", "Au", "Au", "Au", "Au", "Au", "Au", "Au", "Au", "Au", "Au", "Au", "Au", "Au", "Au", "Au", "Au", "Au", "Au"], "positions_angstrom": [[-4.534, -7.853, 5.5], [-6.045, -5.235, 5.5], [-7.556, -2.617, 5.5], [-1.511, -7.853, 5.5], [-3.022, -5.235, 5.5], [-4.534, -2.617, 5.5], [-3.022, -10.47, 5.5], [1.512, -7.853, 5.5], [0.0, -5.235, 5.5], [-1.511, -2.617, 5.5], [0.0, -10.47, 5.5], [-6.045, -10.47, 5.5], [-4.534, -6.108, 7.03], [-6.045, -3.49, 7.03], [-7.556, -0.872, 7.03], [-1.511, -6.108, 7.03], [-3.022, -3.49, 7.03], [-4.534, -0.872, 7.03], [-3.022, -8.725, 7.03], [1.511, -6.108, 7.03], [0.0, -3.49, 7.03], [-1.511, -0.872, 7.03], [0.0, -8.725, 7.03], [-6.045, -8.725, 7.03], [-3.022, -6.98, 7.03], [-4.534, -4.363, 7.03], [-6.045, -1.745, 7.03], [0.0, -6.98, 7.03], [-1.511, -4.363, 7.03], [-3.022, -1.745, 7.03], [-1.511, -9.598, 7.03], [-6.045, -6.98, 7.03], [-7.556, -4.363, 7.03], [0.0, -1.745, 7.03], [1.511, -9.598, 7.03], [-4.534, -9.598, 7.03], [-4.534, -7.853, 8.648], [-6.045, -5.235, 8.648], [-7.556, -2.618, 8.648], [-1.511, -7.853, 8.648], [-3.022, -5.235, 8.648], [-4.534, -2.618, 8.648], [-6.045, 0.0, 8.648], [1.511, -7.853, 8.648], [0.0, -5.235, 8.648], [-1.511, -2.618, 8.648], [-3.022, 0.0, 8.648], [0.0, 0.0, 8.648], [-4.534, -6.107, 10.255], [-6.049, -3.491, 10.257], [-7.554, -0.871, 10.254], [-1.511, -6.106, 10.255], [-3.026, -3.49, 10.252], [-4.535, -0.874, 10.252], [-3.019, -8.724, 10.255], [1.51, -6.109, 10.257], [-0.001, -3.489, 10.253], [-1.509, -0.872, 10.25], [0.003, -8.726, 10.251], [-6.04, -8.724, 10.254], [-3.02, -6.978, 10.257], [-4.538, -4.363, 10.255], [-6.047, -1.745, 10.254], [0.0, -6.981, 10.255], [-1.513, -4.361, 10.252], [-3.024, -1.745, 10.25], [-1.51, -9.598, 10.253], [-6.044, -6.98, 10.255], [-7.559, -4.363, 10.255], [0.001, -1.743, 10.251], [1.515, -9.597, 10.251], [-4.529, -9.596, 10.256], [-4.526, -7.844, 11.875], [-6.051, -5.242, 11.875], [-7.566, -2.608, 11.873], [-1.502, -7.86, 11.873], [-3.03, -5.222, 11.869], [-4.546, -2.622, 11.872], [-6.034, -0.006, 11.874], [1.52, -7.864, 11.868], [-0.008, -5.226, 11.874], [-1.516, -2.609, 11.858], [-3.017, -0.006, 11.857], [0.012, 0.006, 11.87], [-4.532, -6.1, 13.439], [-6.071, -3.505, 13.421], [-7.551, -0.865, 13.438], [-1.507, -6.106, 13.385], [-3.023, -3.477, 13.416], [-4.525, -0.88, 13.425], [-3.01, -8.716, 13.38], [1.497, -6.115, 13.429], [-0.006, -3.489, 13.439], [-1.513, -0.873, 13.375], [0.007, -8.724, 13.416], [-6.037, -8.727, 13.425], [-3.004, -6.97, 13.434], [-4.541, -4.359, 13.424], [-6.049, -1.751, 13.436], [-0.001, -6.98, 13.388], [-1.517, -4.361, 13.42], [-3.02, -1.742, 13.376], [-1.503, -9.596, 13.445], [-6.045, -6.985, 13.436], [-7.568, -4.37, 13.378], [-0.008, -1.737, 13.422], [1.511, -9.607, 13.416], [-4.508, -9.582, 13.412], [-5.38, -17.334, 15.527], [-9.329, -9.687, 15.476], [-6.622, -10.892, 15.407], [-7.232, -13.851, 15.475], [-8.173, -16.664, 15.531], [-9.098, -19.419, 15.575], [-9.953, -12.645, 15.419], [-10.821, -15.597, 15.538], [-2.724, -18.414, 15.53], [-12.82, -11.761, 15.548], [-4.429, -14.578, 15.567], [-3.598, -16.525, 17.578], [-4.47, -19.417, 17.525], [-4.785, -9.896, 17.539], [-5.561, -12.72, 17.534], [-6.35, -15.578, 17.579], [-7.191, -18.417, 17.582], [-8.285, -11.759, 17.536], [-9.073, -14.576, 17.525], [-9.952, -17.476, 17.58], [-11.01, -10.806, 17.536], [-11.786, -13.631, 17.545], [-5.398, -17.47, 19.56], [-9.245, -9.855, 19.56], [-6.497, -10.807, 19.56], [-7.322, -13.663, 19.56], [-8.146, -16.518, 19.56], [-8.97, -19.374, 19.56], [-10.069, -12.711, 19.56], [-10.894, -15.566, 19.56], [-2.65, -18.422, 19.56], [-12.817, -11.759, 19.56], [-4.574, -14.615, 19.56], [-3.612, -16.518, 21.61], [-4.436, -19.374, 21.61], [-4.711, -9.855, 21.61], [-5.535, -12.711, 21.61], [-6.36, -15.566, 21.61], [-7.184, -18.422, 21.61], [-8.283, -11.759, 21.61], [-9.108, -14.615, 21.61], [-9.932, -17.47, 21.61], [-11.031, -10.807, 21.61], [-11.855, -13.663, 21.61]]}, "work_of_adhesion_is_capped": "The calculated work to part is larger than the metal's own work of cohesion, so the work of adhesion is the latter. The work to part is the interface's, and a margin of under about 0.1 J/m² doesn't settle which would break first.", "run_times": ["search of a film's placings with PET-MAD (152 atoms): 72 s on 16 vCPUs (AMD EPYC).", "r²SCAN+rVV10 relaxation of a slab, 5 runs (44 to 152 atoms): 76 to 459 s each on 16 vCPUs (AMD EPYC, Intel Xeon)."]}